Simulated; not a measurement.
{"formula": "LaCeAg2O2Te2", "space_group": "P4mm", "property": "effective masses", "method": {"name": "r²SCAN without spin–orbit coupling or phonons, as the bare bands' conductivity masses, averaged over each edge's carriers at 300 K", "program": "The DFT code and BoltzTraP2 26.3.1"}, "notes": ["A carrier's mass is the harmonic mean over directions.", "The distance to the next band is the least at one k-point, among the states within 0.1 eV of the edge.", "The masses are averaged over magnetic domains.", "Spin–orbit coupling on its heavy atoms can change the masses markedly.", "The moments are held in their order, which a real crystal may have lost at 300 K. Another order, even of nearly the same energy, can halve or double a heavy mass.", "Values are capped at 50 mₑ. A heavier mass is only rough, and the interpolation's noise can make it far too light.", "The remaining notes are on the crystal's structure and ground state.", "r²SCAN leaves the 4f electron of trivalent Ce at the Fermi level, which can make an insulator a metal. A partly filled 4f shell has several states in r²SCAN, and a calculation can end in one that is up to 0.1 eV per atom above the lowest.", "With spin–orbit coupling a gap in r²SCAN is usually too narrow, so it needn't be nearer the real one than the gap without.", "r²SCAN can choose the wrong magnetic order, or give one to a crystal that really has none."], "caution": "Some of these results are doubtful; see the notes after them.", "values": {"electron_mass_mₑ": 7.4, "electron_masses_by_direction_mₑ": {"in the ab plane": 5.1, "along c": "over 50"}, "electron_density_of_states_mass_mₑ": 6.5, "effective_density_of_conduction_states_at_300_K_per_cm3": 4.1e+20, "distance_to_the_next_conduction_band_of_its_spin_eV": 0.0, "hole_mass_mₑ": "over 50", "hole_masses_by_direction_mₑ": {"in the ab plane": 49, "along c": "over 50"}, "hole_density_of_states_mass_mₑ": 18, "effective_density_of_valence_states_at_300_K_per_cm3": 2e+21, "distance_to_the_next_valence_band_of_its_spin_eV": 0.8}, "structure": {"cell": {"a": 4.218, "c": 9.97}, "sites": [["Ag", "2c", 0.5, 0, 0], ["La", "1a", 0, 0, 0.3856], ["Ce", "1b", 0.5, 0.5, 0.6163], ["O", "2c", 0.5, 0, 0.503], ["Te", "1a", 0, 0, 0.8011], ["Te", "1b", 0.5, 0.5, 0.1998]], "relaxed_in": "r²SCAN", "starting_structure": "a calculated one from the Open Quantum Materials Database"}, "ground_state": {"method": "r²SCAN", "program": "dft", "energy_above_hull_meV_per_atom": 1, "magnetic_order": "antiferromagnetic", "kind_of_order_is_decided_in_this_method": false}, "notes_on_the_results": {"notes": ["Electrons: 5.07 mₑ in the ab plane and 84 along c, with a harmonic mean of 7.39. Their density-of-states mass, with all bands and valleys, is 6.48 mₑ. At the edge's own wavevector, the next band of its spin lies 0.10 eV higher. Among the states within 0.1 eV of the edge, that vertical distance falls to zero.", "Holes: 49.1 mₑ in the ab plane and 910 along c, with a harmonic mean of 72. Their density-of-states mass, with all bands and valleys, is 18.3 mₑ. At the edge's own wavevector, the next band of its spin lies 0.80 eV lower. Among the states within 0.1 eV of the edge, that vertical distance is no smaller.", "The gap of these bands, 0.87 eV, is well under HSE06's, 2.37, so their edges may be other states than the real ones, or have other shapes.", "The conduction band may be cerium's 4f, which r²SCAN misplaces.", "The magnetic cell is twice as large as the crystal's primitive cell. That folds the bands, so the next band can be the same one, brought from another wavevector.", "The remaining notes are on the crystal's structure and ground state.", "The magnetic order is undecided, since the states that were compared may fill their orbitals differently.", "Beside the open 4f shell of trivalent Ce, the gap in r²SCAN usually opens at the 4f levels, and one of this size was typically a third of HSE06's in our tests."], "on_the_method": {"known_error": "We have no test on magnets or on bands as narrow as its electrons' and holes', whose masses depend strongly on the functional, and whose real carriers often hop as small polarons."}}, "run_times": {"this_property": ["r²SCAN single point with band energies, 5 runs (16 atoms, 120 k-points, spin-polarised): from 32 s (bands at 20 k-points) to 5.9 min (bands at 320 k-points) on 16 vCPUs, summing to 13 min.", "BoltzTraP2, band interpolation and Boltzmann transport (16 atoms, 14 bands, 138 irreducible k-points): 6 s on 4 vCPUs (AMD EPYC).", "Together these used 3.4 vCPU-hours."]}}